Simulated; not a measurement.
{"formula": "Ba3Ca2(PO4)3F", "space_group": "P6_3/m", "property": "spin–orbit splittings at the band edges", "method": {"name": "r²SCAN with spin–orbit coupling", "program": "dft", "known_error": "In our tests on 11 semiconductors with no atom heavier than tellurium, r²SCAN's split-off energies were typically 5% under the measured ones (in Carrier and Wei, arXiv:cond-mat/0403409), while its gaps are usually too narrow, and its spin splittings have had only one test against measurement (Sakano et al., arXiv:1205.3005)."}, "notes": ["The bands, and so the gap, were made self-consistent with spin–orbit coupling, with no atom moved.", "The crystal has an inversion, which with time reversal keeps every level twofold, so no band's spins are split.", "Coordinates of k are in the reciprocal axes of the conventional cell.", "The remaining notes are on the crystal's structure and ground state.", "The gap in r²SCAN is typically 20 to 30% too narrow, by our tests."], "structure": {"cell": {"a": 9.851, "c": 7.427}, "sites": [["Ba", "6h", 0.0263, 0.2655, 0.25], ["Ca", "4f", "1/3", "2/3", 0.5043], ["P", "6h", 0.4178, 0.3827, 0.25], ["O", "6h", 0.1399, 0.6247, 0.25], ["O", "6h", 0.5465, 0.1443, 0.25], ["O", "12i", 0.0732, 0.3514, 0.5825], ["F", "2a", 0, 0, 0.25]], "relaxed_in": "r²SCAN", "starting_structure": "a calculated one from the Open Quantum Materials Database"}, "values": {"r²SCAN_gap_without_the_coupling_eV": 5.9, "r²SCAN_gap_with_the_coupling_eV": 5.9, "valence_top_at": "near k = (0.33, 0, 0)", "conduction_bottom_at": "Γ", "valence_spin_splitting_meV": 0, "valence_spin_splitting_coefficient_α_eV_Å": 0, "conduction_spin_splitting_meV": 0, "conduction_spin_splitting_coefficient_α_eV_Å": 0}, "ground_state": {"method": "r²SCAN", "program": "dft", "energy_above_hull_meV_per_atom": 28, "magnetic_order": "none"}, "notes_on_the_results": {"notes": ["Without the coupling, neither edge is a threefold level that lies clear of the other bands, so no split-off energy is given."]}, "run_times": {"this_property": ["r²SCAN+SOC single point with band energies (42 atoms, 3×3×3 k-mesh, with a search for the band edges over many further k-points): 38 s on 16 vCPUs (AMD EPYC)."]}}